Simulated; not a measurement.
{"material": "amorphous Al₀.₆Ta₀.₄O₁.₉ on Ge", "family": "amorphous insulators on silicon, germanium and other cubic channels", "design": {"channel": "Ge", "host": "Al", "guest": "Ta", "share": 0.4, "nitrogen": 0}, "what": "one periodic stack of amorphous Al₀.₆Ta₀.₄O₁.₉ and Ge(001), with two interfaces", "formula": "Al29Ta19Ge88O107", "method": "A stack is periodic, with two abrupt interfaces on Ge(001), and has no native oxide, interlayer, hydrogen or fixed charge. The insulator has just enough extra anions to take the electrons of the faces' cut bonds. The insulator was melted and quenched between the faces by the learned potential PET-MAD, with every mass set to 25 u, under restraints that keep the channel whole, its back bonds free of anions, the anions apart and the film unpolarised. Then r²SCAN relaxed it for up to about eight steps at one k-point, with the channel's inner planes held, and lined up the two sides by the potentials at their atoms. The insulator's edges are medians over 6 cells of the glass alone, which PET-MAD quenched and r²SCAN relaxed. They are from PBE0 with 1/ε∞ of exact exchange, in one snapshot of PET-MAD's zero-point and 300 K vibrations. The channel's edges are HSE06's at r²SCAN's lattice, with the valence edge raised as spin–orbit coupling raises r²SCAN's. The code is our DFT code, but for the channel's lattice and spin–orbit shift and the glass's ε∞, which are VASP's.", "check_against_measurements": {"summary": "This method failed its check, against internal photoemission from one group on 12 channels and photoemission from seven groups on silicon. Between channels, a change in the insulator's conduction edge over the channel's valence edge was 0.68 eV off (root mean square), where 0.5 was allowed and predicting no change gives 0.70. A change of insulator was 0.69 eV off for electrons, against 0.64, and 0.87 for holes, against 0.92. Without silica, both were about twice as far off as predicting no change. Against internal photoemission, the conduction edges of insulators other than silica lay 0.5 eV too low on silicon, on average, and 0.5 eV too high on germanium. Barriers for holes were 0.7 eV too high on average, and Al₂O₃'s and HfO₂'s on silicon 0.9 to 2.3 eV too high. Nine of the alloy channels weren't compared, SiGe among them. The channel's gap, which the barrier for electrons subtracts, is unchecked, as are the density, the permittivity and the bonds.", "properties": {}}, "caveats": ["The potential feels no long-range field, and it sets where the ions near the interface end up, and so the interface's dipole. Melting eight pairs again in r²SCAN moved their mean barriers by up to 0.7 eV, and the standard errors leave that out.", "A stack has a gap if r²SCAN gives it over 0.3 eV at its one k-point. The others are averaged in, and the mean is unsound if they are the majority.", "By our own rule, a cell is partly crystallised if its cations' strongest Bragg peak is over half a perfect crystal's. Glassy ones have 0.15 to 0.4 of it, and some lie between.", "The hybrid's gaps of these glasses can miss those of real films by about 2 eV either way. Silica's is 9.9 eV against a measured 8.9 (Afanas'ev and Stesmans, 2000)."], "against_photoemission": "This very pair wasn't compared. In the check's Al₂O₃ on Ge, the insulator's conduction edge over the channel's valence edge is 0.58 eV above one group's measured value, and the barrier for holes is 0.48 eV above what follows from that group's gap of the insulator. This design may miss by another amount.", "this_stack": {"electron_barrier_ev": 2.275, "hole_barrier_ev": 3.594, "r2scan_gap_at_one_k_point_ev": 0.757}, "mean_of_all_stacks": {"electron_barrier_ev": 2.31, "hole_barrier_ev": 3.56, "percent_with_a_gap": 100.0}, "partly_crystallised": false, "strongest_bragg_peak_of_the_cations": 0.223, "mean_atom_of_the_channel_faces": {"bonds_to_insulator_anions": 2.0, "bonds_to_insulator_cations": 0.0, "bonds_along_the_face": 0.0, "share_with_under_four_bonds": 0.0}, "largest_force_left_ev_angstrom": 0.105, "quench_ps": 13.8, "structure_from_learned_potential": {"lattice_angstrom": [[11.361, 0.0, 0.0], [0.0, 11.361, 0.0], [0.0, 0.0, 33.086]], "sites_fractional": [["Ge", 0.022, 0.0096, 0.4209], ["Ge", 0.216, 0.2253, 0.429], ["Ge", 0.9823, 0.4833, 0.4291], ["Ge", 0.3022, 0.7494, 0.4376], ["Ge", 0.4748, 0.9879, 0.4263], ["Ge", 0.77, 0.2795, 0.4316], ["Ge", 0.5215, 0.5102, 0.4199], ["Ge", 0.718, 0.7222, 0.4352], ["Ge", 0.1193, 0.3728, 0.3862], ["Ge", 0.3634, 0.1251, 0.3853], ["Ge", 0.1411, 0.8551, 0.3904], ["Ge", 0.38, 0.6257, 0.3832], ["Ge", 0.6357, 0.3725, 0.3824], ["Ge", 0.8708, 0.1277, 0.3873], ["Ge", 0.6236, 0.8733, 0.3894], ["Ge", 0.8702, 0.6275, 0.3896], ["Ge", 0.9965, 0.2494, 0.3432], ["Ge", 0.2463, 0.9933, 0.3437], ["Ge", 0.0006, 0.7485, 0.3463], ["Ge", 0.2475, 0.4985, 0.3444], ["Ge", 0.4984, 0.2473, 0.3444], ["Ge", 0.7478, 0.9984, 0.3455], ["Ge", 0.5034, 0.7536, 0.3429], ["Ge", 0.7557, 0.5038, 0.3425], ["Ge", 0.125, 0.125, 0.3005], ["Ge", 0.375, 0.375, 0.3005], ["Ge", 0.125, 0.625, 0.3005], ["Ge", 0.375, 0.875, 0.3005], ["Ge", 0.625, 0.125, 0.3005], ["Ge", 0.875, 0.375, 0.3005], ["Ge", 0.625, 0.625, 0.3005], ["Ge", 0.875, 0.875, 0.3005], ["Ge", 0.0, 0.0, 0.2575], ["Ge", 0.25, 0.25, 0.2575], ["Ge", 0.0, 0.5, 0.2575], ["Ge", 0.25, 0.75, 0.2575], ["Ge", 0.5, 0.0, 0.2575], ["Ge", 0.75, 0.25, 0.2575], ["Ge", 0.5, 0.5, 0.2575], ["Ge", 0.75, 0.75, 0.2575], ["Ge", 0.125, 0.375, 0.2146], ["Ge", 0.375, 0.125, 0.2146], ["Ge", 0.125, 0.875, 0.2146], ["Ge", 0.375, 0.625, 0.2146], ["Ge", 0.625, 0.375, 0.2146], ["Ge", 0.875, 0.125, 0.2146], ["Ge", 0.625, 0.875, 0.2146], ["Ge", 0.875, 0.625, 0.2146], ["Ge", 0.0, 0.25, 0.1717], ["Ge", 0.25, 0.0, 0.1717], ["Ge", 0.0, 0.75, 0.1717], ["Ge", 0.25, 0.5, 0.1717], ["Ge", 0.5, 0.25, 0.1717], ["Ge", 0.75, 0.0, 0.1717], ["Ge", 0.5, 0.75, 0.1717], ["Ge", 0.75, 0.5, 0.1717], ["Ge", 0.125, 0.125, 0.1288], ["Ge", 0.375, 0.375, 0.1288], ["Ge", 0.125, 0.625, 0.1288], ["Ge", 0.375, 0.875, 0.1288], ["Ge", 0.625, 0.125, 0.1288], ["Ge", 0.875, 0.375, 0.1288], ["Ge", 0.625, 0.625, 0.1288], ["Ge", 0.875, 0.875, 0.1288], ["Ge", 0.9981, 0.998, 0.0846], ["Ge", 0.2435, 0.2557, 0.086], ["Ge", 0.0023, 0.5027, 0.0813], ["Ge", 0.254, 0.7468, 0.0841], ["Ge", 0.491, 0.0073, 0.0868], ["Ge", 0.7432, 0.2574, 0.086], ["Ge", 0.5078, 0.4941, 0.0813], ["Ge", 0.7586, 0.7439, 0.0848], ["Ge", 0.1348, 0.3778, 0.0374], ["Ge", 0.3517, 0.1228, 0.043], ["Ge", 0.1229, 0.8678, 0.0412], ["Ge", 0.3831, 0.6247, 0.04], ["Ge", 0.629, 0.3602, 0.0327], ["Ge", 0.865, 0.1302, 0.0466], ["Ge", 0.6313, 0.8853, 0.0522], ["Ge", 0.8809, 0.6262, 0.0341], ["Ge", 0.9944, 0.2417, 0.0025], ["Ge", 0.1969, 0.0226, 0.9936], ["Ge", 0.0308, 0.7394, 0.9888], ["Ge", 0.2909, 0.4785, 0.9931], ["Ge", 0.4678, 0.236, 0.9949], ["Ge", 0.7363, 0.0081, 0.0032], ["Ge", 0.5087, 0.7761, 0.0088], ["Ge", 0.8012, 0.4566, 0.9898], ["O", 0.7924, 0.7371, 0.6126], ["O", 0.9198, 0.1491, 0.5219], ["O", 0.4395, 0.2908, 0.777], ["O", 0.0186, 0.8164, 0.5949], ["Al", 0.7033, 0.6437, 0.644], ["Al", 0.6408, 0.634, 0.9385], ["Ta", 0.1909, 0.8815, 0.8956], ["O", 0.1432, 0.3455, 0.6645], ["Al", 0.0353, 0.0321, 0.6802], ["O", 0.9123, 0.6493, 0.5363], ["O", 0.2616, 0.7764, 0.6164], ["O", 0.6246, 0.7306, 0.9774], ["O", 0.1849, 0.693, 0.7358], ["O", 0.9962, 0.6008, 0.892], ["O", 0.063, 0.277, 0.7464], ["O", 0.1673, 0.6147, 0.5468], ["O", 0.8706, 0.9363, 0.987], ["O", 0.4918, 0.9482, 0.792], ["O", 0.634, 0.1114, 0.7806], ["O", 0.4754, 0.079, 0.7283], ["O", 0.6333, 0.6573, 0.7806], ["O", 0.6223, 0.8568, 0.5617], ["Al", 0.7286, 0.2304, 0.778], ["Al", 0.8331, 0.5846, 0.8887], ["O", 0.309, 0.6673, 0.4817], ["O", 0.222, 0.4977, 0.8754], ["Al", 0.9142, 0.8145, 0.6334], ["O", 0.3594, 0.456, 0.5328], ["O", 0.5868, 0.803, 0.8392], ["Al", 0.553, 0.7214, 0.5723], ["O", 0.1563, 0.1207, 0.6979], ["O", 0.5521, 0.3933, 0.5943], ["Ta", 0.9415, 0.9849, 0.9369], ["O", 0.6432, 0.4554, 0.7205], ["O", 0.3918, 0.3647, 0.9802], ["O", 0.4225, 0.8969, 0.9929], ["O", 0.0018, 0.4249, 0.8199], ["O", 0.408, 0.6784, 0.5658], ["O", 0.2808, 0.0217, 0.5806], ["Ta", 0.7714, 0.6943, 0.7503], ["O", 0.5171, 0.0778, 0.5948], ["Ta", 0.7869, 0.0937, 0.6607], ["O", 0.1784, 0.3021, 0.8248], ["Ta", 0.0429, 0.2497, 0.8002], ["O", 0.2593, 0.9789, 0.9435], ["O", 0.9194, 0.4024, 0.6935], ["O", 0.8812, 0.3772, 0.4489], ["O", 0.6732, 0.1096, 0.5351], ["O", 0.1057, 0.9517, 0.5395], ["O", 0.5141, 0.8395, 0.7209], ["O", 0.4757, 0.9129, 0.9109], ["Al", 0.3786, 0.4244, 0.7626], ["O", 0.7645, 0.5295, 0.9426], ["O", 0.7334, 0.8557, 0.7571], ["Al", 0.9972, 0.9739, 0.8416], ["O", 0.6586, 0.0544, 0.9602], ["O", 0.4973, 0.4108, 0.869], ["O", 0.7451, 0.0472, 0.6101], ["Al", 0.3112, 0.607, 0.5307], ["O", 0.4443, 0.1432, 0.9533], ["O", 0.4579, 0.1061, 0.8448], ["O", 0.121, 0.6271, 0.8175], ["O", 0.7752, 0.4619, 0.8605], ["O", 0.7844, 0.3295, 0.565], ["O", 0.3704, 0.722, 0.7782], ["Ta", 0.7811, 0.7437, 0.5415], ["Al", 0.4945, 0.6687, 0.8071], ["O", 0.0322, 0.936, 0.7228], ["O", 0.7588, 0.2451, 0.7258], ["Al", 0.6984, 0.1082, 0.9103], ["O", 0.277, 0.5216, 0.9421], ["O", 0.3395, 0.2776, 0.6017], ["O", 0.3288, 0.507, 0.6281], ["Al", 0.4339, 0.3538, 0.5672], ["Al", 0.5757, 0.1731, 0.4995], ["O", 0.1167, 0.9875, 0.6371], ["O", 0.8468, 0.9082, 0.5452], ["O", 0.2547, 0.4883, 0.7849], ["Ta", 0.3736, 0.105, 0.6168], ["O", 0.9445, 0.1638, 0.6751], ["O", 0.7299, 0.4891, 0.6405], ["Al", 0.4242, 0.9907, 0.9515], ["Al", 0.6969, 0.3724, 0.6043], ["O", 0.0624, 0.1069, 0.9742], ["O", 0.0481, 0.5454, 0.4715], ["O", 0.6139, 0.6104, 0.4471], ["O", 0.9378, 0.7191, 0.7573], ["O", 0.7567, 0.7652, 0.4851], ["O", 0.4851, 0.5175, 0.7834], ["O", 0.6591, 0.9882, 0.8745], ["Al", 0.3751, 0.3584, 0.4913], ["O", 0.2931, 0.1017, 0.769], ["O", 0.3111, 0.9152, 0.8596], ["Ta", 0.9613, 0.9926, 0.5187], ["Al", 0.3698, 0.7817, 0.7278], ["O", 0.0755, 0.8383, 0.849], ["O", 0.9053, 0.3448, 0.9736], ["O", 0.367, 0.9938, 0.658], ["Ta", 0.7596, 0.3771, 0.6911], ["Ta", 0.3039, 0.0579, 0.7111], ["O", 0.7075, 0.2524, 0.4811], ["O", 0.3731, 0.6856, 0.6855], ["Al", 0.1559, 0.4616, 0.828], ["O", 0.6659, 0.2373, 0.8871], ["O", 0.1152, 0.1136, 0.4454], ["Ta", 0.049, 0.7765, 0.7212], ["O", 0.7998, 0.5247, 0.7735], ["Al", 0.6438, 0.3609, 0.8603], ["O", 0.2118, 0.724, 0.9034], ["Al", 0.0293, 0.2876, 0.6953], ["Ta", 0.3014, 0.36, 0.6604], ["Ta", 0.3757, 0.6627, 0.6314], ["O", 0.7146, 0.6901, 0.8963], ["O", 0.7277, 0.2635, 0.6468], ["O", 0.3867, 0.8768, 0.4495], ["O", 0.0374, 0.0888, 0.811], ["O", 0.273, 0.9001, 0.7213], ["Ta", 0.3973, 0.5212, 0.891], ["O", 0.6863, 0.0232, 0.6965], ["O", 0.4561, 0.4112, 0.4523], ["Al", 0.0448, 0.5959, 0.5199], ["O", 0.0595, 0.0075, 0.8918], ["Al", 0.0148, 0.694, 0.8473], ["O", 0.5519, 0.6837, 0.6259], ["O", 0.5044, 0.5724, 0.93], ["O", 0.2514, 0.2873, 0.475], ["O", 0.3501, 0.4186, 0.7095], ["Al", 0.8483, 0.4272, 0.8132], ["O", 0.8588, 0.698, 0.8427], ["O", 0.9929, 0.7355, 0.6715], ["O", 0.8633, 0.268, 0.8019], ["Al", 0.1447, 0.5857, 0.9178], ["O", 0.0559, 0.8461, 0.9477], ["O", 0.8531, 0.1108, 0.9198], ["O", 0.358, 0.2047, 0.6708], ["O", 0.4679, 0.2642, 0.5216], ["Al", 0.7861, 0.2227, 0.5299], ["O", 0.8971, 0.9562, 0.6578], ["O", 0.9528, 0.9442, 0.4649], ["Al", 0.6347, 0.4894, 0.7726], ["Ta", 0.1614, 0.8974, 0.595], ["O", 0.8461, 0.8766, 0.9079], ["O", 0.0904, 0.6105, 0.9688], ["Ta", 0.5998, 0.9577, 0.7444], ["O", 0.4204, 0.6369, 0.853], ["O", 0.531, 0.0734, 0.4649], ["Al", 0.6408, 0.0078, 0.5738], ["Ta", 0.4462, 0.1327, 0.7875], ["O", 0.6618, 0.635, 0.5504], ["O", 0.6643, 0.3584, 0.8037], ["Ta", 0.4908, 0.9434, 0.8559], ["Al", 0.2352, 0.6416, 0.7828], ["O", 0.7411, 0.6761, 0.6958], ["Ta", 0.7516, 0.8369, 0.8619], ["O", 0.8538, 0.928, 0.8304]]}, "structure_after_r2scan": {"lattice_angstrom": [[11.361, 0.0, 0.0], [0.0, 11.361, 0.0], [0.0, 0.0, 33.086]], "sites_fractional": [["Ge", 0.026, 0.0134, 0.4214], ["Ge", 0.2191, 0.2278, 0.4292], ["Ge", 0.983, 0.4843, 0.4296], ["Ge", 0.3065, 0.7525, 0.4379], ["Ge", 0.4766, 0.99, 0.4277], ["Ge", 0.7729, 0.2809, 0.432], ["Ge", 0.5246, 0.5112, 0.4205], ["Ge", 0.7171, 0.7248, 0.4303], ["Ge", 0.1207, 0.3743, 0.387], ["Ge", 0.3658, 0.1256, 0.3862], ["Ge", 0.1422, 0.8579, 0.3913], ["Ge", 0.3812, 0.6251, 0.3841], ["Ge", 0.6366, 0.3726, 0.383], ["Ge", 0.8731, 0.1278, 0.3883], ["Ge", 0.6219, 0.8778, 0.3886], ["Ge", 0.873, 0.6271, 0.3891], ["Ge", 0.9973, 0.251, 0.3433], ["Ge", 0.2479, 0.9945, 0.3437], ["Ge", 0.0027, 0.7507, 0.3456], ["Ge", 0.2481, 0.4995, 0.3441], ["Ge", 0.499, 0.2476, 0.344], ["Ge", 0.7494, 0.0004, 0.3447], ["Ge", 0.5029, 0.7537, 0.3426], ["Ge", 0.7561, 0.5034, 0.3422], ["Ge", 0.125, 0.125, 0.3005], ["Ge", 0.375, 0.375, 0.3005], ["Ge", 0.125, 0.625, 0.3005], ["Ge", 0.375, 0.875, 0.3005], ["Ge", 0.625, 0.125, 0.3005], ["Ge", 0.875, 0.375, 0.3005], ["Ge", 0.625, 0.625, 0.3005], ["Ge", 0.875, 0.875, 0.3005], ["Ge", 0.0, 0.0, 0.2575], ["Ge", 0.25, 0.25, 0.2575], ["Ge", 0.0, 0.5, 0.2575], ["Ge", 0.25, 0.75, 0.2575], ["Ge", 0.5, 0.0, 0.2575], ["Ge", 0.75, 0.25, 0.2575], ["Ge", 0.5, 0.5, 0.2575], ["Ge", 0.75, 0.75, 0.2575], ["Ge", 0.125, 0.375, 0.2146], ["Ge", 0.375, 0.125, 0.2146], ["Ge", 0.125, 0.875, 0.2146], ["Ge", 0.375, 0.625, 0.2146], ["Ge", 0.625, 0.375, 0.2146], ["Ge", 0.875, 0.125, 0.2146], ["Ge", 0.625, 0.875, 0.2146], ["Ge", 0.875, 0.625, 0.2146], ["Ge", 0.0, 0.25, 0.1717], ["Ge", 0.25, 0.0, 0.1717], ["Ge", 0.0, 0.75, 0.1717], ["Ge", 0.25, 0.5, 0.1717], ["Ge", 0.5, 0.25, 0.1717], ["Ge", 0.75, 0.0, 0.1717], ["Ge", 0.5, 0.75, 0.1717], ["Ge", 0.75, 0.5, 0.1717], ["Ge", 0.125, 0.125, 0.1288], ["Ge", 0.375, 0.375, 0.1288], ["Ge", 0.125, 0.625, 0.1288], ["Ge", 0.375, 0.875, 0.1288], ["Ge", 0.625, 0.125, 0.1288], ["Ge", 0.875, 0.375, 0.1288], ["Ge", 0.625, 0.625, 0.1288], ["Ge", 0.875, 0.875, 0.1288], ["Ge", 0.9976, 0.997, 0.0853], ["Ge", 0.2435, 0.2554, 0.0867], ["Ge", 0.001, 0.5037, 0.0818], ["Ge", 0.2534, 0.7477, 0.0847], ["Ge", 0.4906, 0.0069, 0.0877], ["Ge", 0.7436, 0.257, 0.0866], ["Ge", 0.5068, 0.4947, 0.0821], ["Ge", 0.7578, 0.744, 0.0857], ["Ge", 0.1325, 0.3777, 0.0384], ["Ge", 0.3502, 0.1199, 0.0442], ["Ge", 0.1212, 0.8677, 0.0417], ["Ge", 0.3817, 0.6255, 0.0408], ["Ge", 0.6275, 0.3605, 0.0338], ["Ge", 0.8631, 0.1268, 0.0476], ["Ge", 0.6296, 0.8838, 0.0529], ["Ge", 0.877, 0.6262, 0.0347], ["Ge", 0.991, 0.2421, 0.0053], ["Ge", 0.1929, 0.0229, 0.9954], ["Ge", 0.0273, 0.7374, 0.9911], ["Ge", 0.2889, 0.4776, 0.9961], ["Ge", 0.4655, 0.2366, 0.9984], ["Ge", 0.7357, 0.0049, 0.0047], ["Ge", 0.5069, 0.7756, 0.01], ["Ge", 0.7965, 0.4563, 0.992], ["O", 0.7893, 0.7424, 0.6228], ["O", 0.9218, 0.1567, 0.5239], ["O", 0.4255, 0.2852, 0.781], ["O", 0.0099, 0.8193, 0.5985], ["Al", 0.7021, 0.6461, 0.6501], ["Al", 0.6351, 0.6291, 0.9396], ["Ta", 0.1837, 0.8741, 0.8988], ["O", 0.1419, 0.3457, 0.6666], ["Al", 0.0286, 0.0351, 0.6833], ["O", 0.9174, 0.672, 0.5337], ["O", 0.2585, 0.7728, 0.6174], ["O", 0.6211, 0.7265, 0.9784], ["O", 0.1899, 0.6877, 0.7398], ["O", 0.9892, 0.5951, 0.8937], ["O", 0.062, 0.2751, 0.7483], ["O", 0.1702, 0.6269, 0.5468], ["O", 0.8684, 0.9303, 0.9881], ["O", 0.4902, 0.9446, 0.7951], ["O", 0.6236, 0.1109, 0.7805], ["O", 0.4651, 0.0775, 0.73], ["O", 0.6368, 0.6511, 0.7861], ["O", 0.628, 0.8591, 0.5635], ["Al", 0.7214, 0.2267, 0.7758], ["Al", 0.827, 0.5778, 0.8897], ["O", 0.3153, 0.6687, 0.482], ["O", 0.2142, 0.4891, 0.8781], ["Al", 0.9117, 0.8193, 0.6391], ["O", 0.3583, 0.458, 0.5351], ["O", 0.5774, 0.796, 0.8427], ["Al", 0.5615, 0.7217, 0.5752], ["O", 0.1551, 0.1203, 0.7002], ["O", 0.5522, 0.3988, 0.5961], ["Ta", 0.9375, 0.981, 0.9382], ["O", 0.6387, 0.4456, 0.7231], ["O", 0.3933, 0.3674, 0.9839], ["O", 0.4185, 0.8956, 0.9946], ["O", 0.9952, 0.4137, 0.8232], ["O", 0.415, 0.6791, 0.5675], ["O", 0.2703, 0.0266, 0.5858], ["Ta", 0.7793, 0.6934, 0.7561], ["O", 0.5129, 0.0682, 0.596], ["Ta", 0.7806, 0.0984, 0.6656], ["O", 0.1716, 0.2929, 0.8271], ["Ta", 0.0368, 0.2427, 0.8016], ["O", 0.2549, 0.9779, 0.9456], ["O", 0.9167, 0.4041, 0.6978], ["O", 0.8815, 0.3795, 0.4502], ["O", 0.6736, 0.1174, 0.5383], ["O", 0.1016, 0.9537, 0.5435], ["O", 0.49, 0.8402, 0.7242], ["O", 0.4757, 0.9181, 0.9139], ["Al", 0.376, 0.421, 0.7645], ["O", 0.7587, 0.5246, 0.9441], ["O", 0.7203, 0.8506, 0.7599], ["Al", 0.9921, 0.9652, 0.8431], ["O", 0.6574, 0.0522, 0.962], ["O", 0.4923, 0.4032, 0.8712], ["O", 0.7396, 0.0534, 0.6148], ["Al", 0.3153, 0.6114, 0.5315], ["O", 0.4426, 0.1446, 0.9564], ["O", 0.4494, 0.1004, 0.8471], ["O", 0.1153, 0.6172, 0.8202], ["O", 0.7684, 0.4548, 0.8616], ["O", 0.7849, 0.3376, 0.5659], ["O", 0.3663, 0.7189, 0.7819], ["Ta", 0.7789, 0.7569, 0.5354], ["Al", 0.4926, 0.6658, 0.8094], ["O", 0.0192, 0.9497, 0.7285], ["O", 0.7538, 0.2341, 0.723], ["Al", 0.6943, 0.1023, 0.9115], ["O", 0.2707, 0.5162, 0.9446], ["O", 0.3452, 0.2766, 0.6043], ["O", 0.3284, 0.5045, 0.6295], ["Al", 0.4347, 0.3561, 0.5688], ["Al", 0.5774, 0.176, 0.501], ["O", 0.1143, 0.9769, 0.643], ["O", 0.8427, 0.9187, 0.5445], ["O", 0.2525, 0.4808, 0.7884], ["Ta", 0.373, 0.1025, 0.6196], ["O", 0.9435, 0.1683, 0.6772], ["O", 0.7289, 0.4914, 0.6434], ["Al", 0.4186, 0.9929, 0.9541], ["Al", 0.6973, 0.3772, 0.6054], ["O", 0.0598, 0.1065, 0.9765], ["O", 0.0474, 0.5476, 0.4725], ["O", 0.6151, 0.6164, 0.446], ["O", 0.9446, 0.7307, 0.7598], ["O", 0.7543, 0.7762, 0.4804], ["O", 0.4828, 0.5155, 0.7841], ["O", 0.6567, 0.9816, 0.8759], ["Al", 0.379, 0.3624, 0.4928], ["O", 0.2867, 0.0826, 0.7711], ["O", 0.308, 0.9051, 0.8634], ["Ta", 0.9632, 0.0004, 0.5195], ["Al", 0.3468, 0.769, 0.73], ["O", 0.0702, 0.8297, 0.8515], ["O", 0.9012, 0.3448, 0.9768], ["O", 0.3662, 0.9881, 0.661], ["Ta", 0.7577, 0.38, 0.692], ["Ta", 0.2969, 0.0483, 0.7123], ["O", 0.7097, 0.2523, 0.4819], ["O", 0.3688, 0.6815, 0.686], ["Al", 0.1501, 0.4519, 0.8304], ["O", 0.6616, 0.23, 0.8874], ["O", 0.1174, 0.1181, 0.4464], ["Ta", 0.0625, 0.7945, 0.7253], ["O", 0.8012, 0.5203, 0.7754], ["Al", 0.6378, 0.3537, 0.8607], ["O", 0.2061, 0.717, 0.9064], ["Al", 0.0265, 0.291, 0.6975], ["Ta", 0.3004, 0.358, 0.6619], ["Ta", 0.3755, 0.6607, 0.6318], ["O", 0.711, 0.6854, 0.8977], ["O", 0.7266, 0.2684, 0.6473], ["O", 0.3883, 0.8798, 0.4512], ["O", 0.03, 0.0823, 0.8134], ["O", 0.2434, 0.8879, 0.7204], ["Ta", 0.3911, 0.5135, 0.8928], ["O", 0.6768, 0.0171, 0.6983], ["O", 0.4687, 0.4184, 0.457], ["Al", 0.0485, 0.6103, 0.5189], ["O", 0.0549, 0.0019, 0.893], ["Al", 0.0081, 0.6863, 0.8486], ["O", 0.5536, 0.6818, 0.6287], ["O", 0.4974, 0.5696, 0.9313], ["O", 0.2577, 0.2907, 0.4749], ["O", 0.35, 0.4146, 0.7113], ["Al", 0.8422, 0.4182, 0.8144], ["O", 0.8525, 0.6898, 0.8429], ["O", 0.0033, 0.751, 0.6767], ["O", 0.8563, 0.2618, 0.8004], ["Al", 0.1379, 0.5786, 0.92], ["O", 0.0553, 0.8447, 0.9495], ["O", 0.8492, 0.1061, 0.9213], ["O", 0.3521, 0.2, 0.6731], ["O", 0.4698, 0.2672, 0.5238], ["Al", 0.7874, 0.2295, 0.531], ["O", 0.8914, 0.9621, 0.6624], ["O", 0.9592, 0.9494, 0.4663], ["Al", 0.6335, 0.4899, 0.7742], ["Ta", 0.1548, 0.8946, 0.5982], ["O", 0.8444, 0.8713, 0.9088], ["O", 0.0815, 0.6075, 0.9704], ["Ta", 0.5883, 0.9514, 0.7453], ["O", 0.4133, 0.6271, 0.8542], ["O", 0.5309, 0.074, 0.4674], ["Al", 0.6446, 0.0111, 0.576], ["Ta", 0.4383, 0.1269, 0.7896], ["O", 0.6703, 0.6424, 0.5503], ["O", 0.6605, 0.3547, 0.8041], ["Ta", 0.482, 0.938, 0.8584], ["Al", 0.233, 0.6339, 0.787], ["O", 0.7423, 0.6671, 0.7026], ["Ta", 0.7455, 0.8319, 0.8637], ["O", 0.8496, 0.9185, 0.8314]]}, "definitions": "The barrier for holes is the channel's valence edge less the insulator's, and that for electrons is the insulator's conduction edge less the channel's. By our own rule, the glass's valence edge passes over one filled level for every 20 anions, which in oxides usually puts it 0.2 to 0.7 eV under the highest, and with nitrogen can put it further. Its conduction edge passes over up to as many empty levels that are spread over fewer than ten atoms.", "run_times": ["r²SCAN and HSE06 on the channel's crystal in our DFT code (8 atoms): 44 s on 16 vCPUs (Intel Xeon).", "melt, quench and vibrations of the glass with PET-MAD, 6 runs (110 atoms): 2,132 to 2,252 s each on 4 vCPUs (AMD EPYC).", "r²SCAN relaxation of the glass in our DFT code, 6 runs (110 atoms): 205 to 323 s each on 16 vCPUs (AMD EPYC, Intel Xeon).", "levels of the glass in our DFT code, once with HSE06 and twice with dielectric-dependent PBE0, 6 runs (110 atoms): 183 to 778 s each on 16 vCPUs (AMD EPYC, Intel Xeon).", "melt and quench of the insulator on the channel with PET-MAD, 10 runs (243 atoms): 1,032 to 1,824 s each on 16 vCPUs (AMD EPYC).", "r²SCAN relaxation of the stack in our DFT code, 10 runs (243 atoms): 218 to 941 s each on 16 vCPUs (AMD EPYC, Intel Xeon)."]}